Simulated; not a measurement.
{"material": "amorphous In₇₆Zn₂₄ oxide", "nominal_atomic_percent": {"In": 31.93, "O": 57.98, "Zn": 10.08}, "how_its_cells_were_made": "The learned potential PET-MAD-S 1.6 cooled 6 melts of about 100 atoms (starting temperature 3200 to 3700 K) at 70 to 80 K/ps, with its pressure corrected to DFT's, to 45% of their starting temperature, and then to 300 K in a few ps. VASP, in r²SCAN+rVV10 without spin, then relaxed each glass's atoms and volume at 0 K. Springs kept the hot anions from pairing. So fast a quench leaves more disorder than a real glass has, and the composition may really crystallise or unmix.", "cell": "Number 6 of 6. One cell's values scatter about the glass's.", "atoms_in_the_cell": {"In": 32, "O": 58, "Zn": 10}, "structure": {"method": "A learned potential's quench, last relaxed in r²SCAN+rVV10 by our DFT code.", "cubic_cell_side_angstrom": 11.003, "positions_angstrom": {"In": [[6.35, 5.28, 0.95], [10.15, 4.46, 6.37], [9.71, 10.54, 10.25], [4.54, 2.36, 1.09], [10.64, 5.41, 0.22], [8.25, 1.25, 7.68], [6.65, 7.81, 3.56], [5.45, 2.0, 5.94], [6.37, 5.84, 6.22], [10.88, 7.98, 8.76], [1.72, 5.31, 9.13], [5.81, 0.06, 9.77], [0.13, 10.76, 6.96], [5.94, 9.2, 6.89], [5.1, 6.21, 9.18], [2.29, 1.68, 3.82], [9.47, 5.34, 3.12], [8.08, 2.47, 0.41], [1.67, 8.29, 0.76], [9.31, 7.51, 5.74], [8.02, 7.97, 0.04], [10.67, 2.75, 9.15], [8.25, 5.0, 8.82], [8.27, 10.62, 5.0], [4.98, 3.05, 8.91], [0.73, 2.67, 1.26], [4.35, 4.52, 4.07], [7.49, 2.93, 3.72], [3.28, 0.1, 6.97], [4.77, 10.58, 3.49], [9.93, 0.25, 2.29], [1.4, 9.57, 4.21]], "O": [[0.27, 1.54, 3.06], [10.59, 8.72, 6.79], [2.73, 10.76, 3.12], [6.98, 9.9, 3.51], [2.02, 7.29, 8.36], [6.39, 9.52, 0.08], [9.73, 0.96, 5.94], [6.19, 3.95, 5.15], [3.38, 9.0, 10.96], [4.68, 8.59, 2.8], [2.78, 5.79, 3.12], [10.05, 9.89, 3.97], [3.67, 2.19, 7.2], [9.28, 3.7, 4.55], [10.25, 0.78, 8.59], [3.06, 5.19, 5.82], [4.36, 1.49, 10.19], [1.66, 6.23, 0.18], [1.62, 0.29, 5.54], [8.95, 8.77, 9.36], [3.66, 4.66, 9.07], [2.64, 2.58, 1.89], [10.99, 4.45, 2.06], [4.65, 9.97, 8.36], [7.85, 0.82, 10.01], [6.24, 3.39, 10.84], [9.21, 3.89, 10.41], [1.24, 3.26, 4.94], [5.01, 7.24, 7.36], [4.6, 6.4, 0.18], [10.46, 5.96, 9.13], [7.73, 10.32, 7.0], [4.88, 10.71, 5.64], [9.06, 3.25, 7.78], [9.0, 9.74, 1.21], [0.79, 3.93, 7.66], [7.83, 4.27, 2.15], [6.77, 7.23, 1.59], [0.99, 3.67, 10.42], [0.44, 9.21, 10.36], [5.33, 6.4, 4.43], [4.77, 4.29, 1.99], [2.68, 8.31, 5.28], [0.83, 8.37, 2.6], [10.8, 5.97, 5.05], [10.34, 1.32, 0.39], [4.17, 2.39, 4.32], [8.54, 5.85, 6.84], [6.23, 4.69, 8.05], [6.21, 1.63, 7.92], [7.17, 7.95, 5.72], [7.2, 1.4, 5.03], [8.75, 7.2, 3.75], [9.54, 6.86, 1.16], [7.15, 6.28, 10.06], [1.81, 10.32, 8.13], [5.51, 0.78, 1.96], [8.18, 1.42, 2.24]], "Zn": [[3.18, 5.48, 1.24], [3.6, 7.4, 3.87], [4.97, 8.3, 0.85], [2.86, 9.09, 9.15], [1.47, 5.25, 4.42], [3.01, 6.99, 6.66], [9.88, 8.3, 2.5], [7.09, 10.65, 1.63], [2.39, 3.5, 6.57], [10.57, 2.21, 4.75]]}}, "density": {"method": "The volume that VASP's r²SCAN+rVV10 gave after the learned potential's quench.", "known_error": "It was 4% from the measured density (root mean square) in 45 oxide glasses and dense films.", "g_per_cm3": 6.55}, "thermal_conductivity": {"method": "Calculated by the harmonic theory of Allen and Feldman, in r²SCAN+rVV10 without spin, by our plane-wave PAW DFT code. That relaxed the cell's atoms again at its volume, to 0.003 eV/Å, and found its force constants by perturbation theory, at 500 eV and Γ. They were interpolated to 4×4×4 wavevectors, with the long-ranged forces of the Born charges. A mode's diffusivity sums its couplings to the others by the heat flux, and we gave that sum's delta function a Gaussian's standard deviation of 0.95 meV, which is four spacings of the lower half of the modes. The modes have Bose–Einstein statistics, and the structure is frozen at every temperature. Anharmonicity, the long free paths of sound waves, any electrons' heat and a film's interfaces are left out.", "known_error": "It usually reads low, and it failed its check on films. For about 55 bulk oxide glasses at room temperature, it gave a median 0.8 of the measured value, and 0.65 to 1.1 for eight in ten. About a quarter of those were measured as diffusivities, which we multiplied by our own heat capacities. For 19 oxide and nitride films the median was 0.8 too, but that range was 0.5 to 1.6, and it predicted the changes between one laboratory's films no better than assuming none. In–Zn and In–Ga–Zn oxides read 0.45 to 0.75, and no oxide of Hf or Zr could be checked. Other temperatures are nearly unchecked, and the cold values can be much lower still, as Si₃N₄'s was at 100 K.", "at_300_k_w_per_m_k": 0.784, "along_x_y_and_z_at_300_k_w_per_m_k": [0.773, 0.771, 0.809], "by_temperature_w_per_m_k": {"100 K": 0.451, "150 K": 0.587, "200 K": 0.679, "250 K": 0.742, "300 K": 0.784, "400 K": 0.835, "500 K": 0.862, "600 K": 0.878}}, "dielectric_response": {"method": "Perturbation theory in r²SCAN+rVV10 by our DFT code, on a shifted 2×2×2 mesh, with the ions' part from the harmonic modes at Γ. One soft mode can dominate that part in a cell.", "known_error": "These weren't themselves checked against measurements. In 356 oxide cells both constants were a median 2% above those of a method in VASP, whose static constant erred by about 25% against measured oxides. That one was 1.6 to 1.8 times too high for five of nine films with much La or Zr, and only 0.4 to 0.6 of the four highest measured constants, those of Nb₂O₅, SrTa₂O₆, LaLuO₃ and a bismuth borate.", "electronic_dielectric_constant": 4.51, "static_dielectric_constant": 14.4, "mean_born_charges_e": {"In": 3.2, "O": -2.14, "Zn": 2.15}}, "run_times": ["r²SCAN+rVV10 relaxation, perturbation theory with a field and Allen–Feldman sums in our DFT code (100 atoms): 701 s on 16 vCPUs (AMD EPYC)."]}